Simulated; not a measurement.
{"material": "amorphous Ti₆₁Hf₃₂Al₇ oxide", "family": "amorphous high-κ oxides", "design": {"base": "Ti", "second": "Al", "second_percent": 7, "third": "Hf", "third_percent": 32, "fourth": null, "fourth_percent": 0, "nitrogen": 0}, "nominal_atomic_percent": {"Al": 2.36, "Hf": 10.79, "O": 66.27, "Ti": 20.57}, "method": "One cell of this glass, which learned potentials quenched from the melt and DFT then relaxed. One cell's values scatter about the glass's. Springs kept the hot anions from pairing. So fast a quench leaves more disorder than a real glass has, and the composition may really crystallise or unmix. VASP then calculated the cells in r²SCAN+rVV10 at one k-point, without spin. A cell counts as relaxed if no force is over 0.15 eV/Å. A learned potential proposes how the ions follow a strain or a field, and directions in which it slides are pinned. That can leave one cell's modulus a fifth too high. The moduli are Voigt's averages, an upper bound. Neighbours are counted within 1.32 times the cation's usual distance to its three nearest anions, and their means are over the cations. The mean bond length averages each kind of bond's median. The formation energy is from the elements' crystals and molecules, whose runs had their own cutoff and k-meshes, with no correction. The electrons' responses are plain r²SCAN's. The spectrum is of independent electrons on a finer mesh, with the empty bands raised by HSE06's shift. Tauc's line is fitted where α is 30,000 to 200,000 per cm, and no gap is given where it ends well below the cells' lowest transitions. The index is at 633 nm, from ε∞ in a finite field, with that spectrum's dispersion.", "check_against_measurements": {"summary": "Against measurements on dense films and bulk glasses of oxides and oxynitrides, this method's mean error, and its root-mean-square error in a change, were: density 1% low and 5% (45 cases); Young's modulus 18% low and 21% (29 cases); index 1% high and 3% (34 cases); dielectric constant κ 3% low and 37% (76 cases); Tauc gap 13% low and 23% (31 cases, and 1 with no value). Over amorphous materials of all sorts, they were 1% high and 2% for 50 bond lengths, and 1% high and 13% for 53 coordination numbers. No formation energy or thermal conductivity was compared.", "properties": {"density": {"bar": "met", "least_change_taken_as_resolved": "12%"}, "Young's modulus": {"bar": "missed, with an error in a change of 21% (23% among films), against a bar of 11% and 64% for predicting no change", "least_change_taken_as_resolved": "26%"}, "refractive index": {"bar": "missed, with an error in a change of 4.1% among films, against a bar of 3.5% and 19% for predicting no change", "least_change_taken_as_resolved": "7%"}, "dielectric constant κ": {"bar": "missed, with an error in a change of 37% (45% among films), against a bar of 15% and 90% for predicting no change", "least_change_taken_as_resolved": "57%"}, "Tauc gap": {"bar": "missed, with an error in a change of 23%, against a bar of 9% and 39% for predicting no change", "least_change_taken_as_resolved": "26%"}, "mean bond length": {"bar": "missed, with an error in a change of 2.7% among films, against a bar of 2% and 22% for predicting no change", "least_change_taken_as_resolved": "4%"}, "mean coordination number": {"bar": "missed, with an error in a change of 13% (15% among films), against a bar of 10% and 69% for predicting no change", "least_change_taken_as_resolved": "17%"}}}, "atoms_in_the_cell": {"Al": 2, "Hf": 11, "O": 67, "Ti": 21}, "density_g_per_cm3": 5.88, "youngs_modulus_gpa": 123.206, "mean_coordination": 6.029, "mean_bond_length_angstrom": 1.996, "formation_energy_ev_per_atom": -3.435, "static_dielectric_constant": 24.68, "refractive_index": 2.29, "tauc_gap_ev": 4.045, "bulk_modulus_gpa": 114.967, "shear_modulus_gpa": 46.62, "electronic_dielectric_constant": 4.984, "hse06_gap_between_levels_at_gamma_ev": 3.862, "failures": [], "structure_from_the_learned_potential": {"cubic_cell_side_angstrom": 10.513, "positions_angstrom": {"Al": [[9.463, 2.616, 7.575], [8.024, 4.764, 6.608]], "Hf": [[0.764, 5.565, 7.598], [3.53, 5.905, 9.387], [4.321, 0.587, 9.576], [1.372, 1.651, 5.77], [2.949, 8.372, 1.49], [2.233, 9.191, 4.526], [1.488, 8.723, 7.803], [9.547, 3.336, 4.179], [9.204, 6.144, 2.513], [8.166, 1.052, 2.047], [9.36, 7.88, 10.334]], "O": [[8.741, 0.92, 8.282], [4.619, 7.09, 1.626], [5.878, 8.076, 6.511], [5.31, 2.276, 7.197], [4.722, 6.185, 4.934], [4.735, 4.234, 9.766], [3.097, 8.294, 6.12], [9.788, 3.451, 9.167], [7.948, 7.529, 1.419], [7.895, 7.829, 8.996], [8.469, 10.025, 3.444], [2.665, 7.314, 3.331], [2.377, 6.863, 8.018], [0.764, 2.177, 7.708], [4.299, 4.747, 7.365], [6.489, 10.23, 1.826], [2.452, 2.091, 2.089], [9.294, 5.539, 0.501], [4.023, 9.793, 0.551], [0.089, 6.501, 9.32], [6.785, 5.278, 7.813], [1.274, 10.086, 6.331], [2.989, 4.802, 3.609], [0.742, 1.146, 0.018], [0.076, 7.374, 6.927], [7.945, 6.615, 6.208], [7.805, 4.209, 4.959], [1.97, 5.399, 5.838], [9.645, 1.763, 5.787], [7.649, 3.032, 7.447], [0.95, 3.155, 4.491], [1.385, 9.631, 1.88], [6.845, 2.583, 1.885], [3.225, 9.676, 8.382], [6.83, 0.663, 5.991], [4.031, 0.108, 5.77], [7.892, 1.968, 3.93], [8.659, 4.164, 2.499], [0.735, 3.708, 0.642], [1.493, 0.53, 4.057], [0.602, 7.918, 4.442], [5.704, 10.235, 8.232], [1.866, 4.557, 8.993], [2.315, 7.158, 0.019], [5.091, 4.225, 2.112], [6.033, 1.943, 9.421], [0.05, 9.267, 9.179], [2.946, 1.972, 9.246], [5.144, 1.389, 3.657], [10.045, 1.707, 2.658], [4.62, 1.666, 0.87], [2.843, 4.981, 0.871], [5.983, 8.387, 3.834], [5.305, 3.641, 4.837], [8.99, 9.853, 0.643], [6.485, 5.712, 3.364], [8.737, 1.814, 0.298], [8.292, 7.481, 3.898], [10.038, 5.677, 4.442], [3.699, 9.662, 3.11], [8.957, 9.346, 5.876], [5.091, 7.113, 8.994], [0.118, 7.293, 1.394], [3.171, 2.662, 5.74], [9.756, 4.364, 6.804], [7.158, 4.017, 10.175], [0.755, 5.241, 2.472]], "Ti": [[1.114, 0.869, 2.187], [4.772, 0.36, 2.242], [6.889, 1.154, 7.858], [6.593, 7.15, 8.023], [2.122, 3.891, 2.097], [4.805, 1.807, 5.444], [5.64, 3.219, 0.63], [8.864, 3.74, 0.174], [6.465, 7.016, 4.89], [9.489, 7.695, 5.467], [7.349, 8.719, 2.667], [0.877, 5.765, 0.414], [6.627, 3.751, 3.486], [4.422, 9.276, 6.916], [1.348, 2.718, 9.473], [1.405, 6.058, 4.13], [3.78, 4.657, 5.649], [4.533, 5.899, 2.898], [9.73, 0.401, 9.876], [5.814, 3.74, 8.323], [8.394, 0.449, 5.14]]}}, "structure_relaxed_by_dft": {"cubic_cell_side_angstrom": 10.496, "positions_angstrom": {"Al": [[9.452, 2.617, 7.559], [8.008, 4.761, 6.6]], "Hf": [[0.76, 5.551, 7.613], [3.533, 5.892, 9.381], [4.304, 0.571, 9.553], [1.376, 1.644, 5.749], [2.94, 8.351, 1.503], [2.25, 9.175, 4.533], [1.485, 8.697, 7.793], [9.537, 3.352, 4.189], [9.183, 6.142, 2.504], [8.151, 1.057, 2.031], [9.345, 7.873, 10.318]], "O": [[8.733, 0.939, 8.257], [4.624, 7.079, 1.614], [5.875, 8.077, 6.486], [5.304, 2.272, 7.186], [4.719, 6.162, 4.936], [4.738, 4.238, 9.751], [3.085, 8.259, 6.137], [9.792, 3.477, 9.143], [7.938, 7.516, 1.408], [7.886, 7.834, 8.968], [8.454, 10.017, 3.433], [2.675, 7.289, 3.333], [2.368, 6.841, 8.02], [0.772, 2.189, 7.689], [4.285, 4.728, 7.354], [6.472, 10.221, 1.823], [2.456, 2.068, 2.089], [9.281, 5.532, 0.5], [4.004, 9.773, 0.553], [0.089, 6.492, 9.319], [6.767, 5.285, 7.796], [1.291, 10.074, 6.325], [2.974, 4.784, 3.625], [0.738, 1.149, 0.012], [0.069, 7.348, 6.927], [7.931, 6.606, 6.19], [7.78, 4.204, 4.957], [1.957, 5.389, 5.848], [9.641, 1.767, 5.77], [7.641, 3.039, 7.435], [0.97, 3.147, 4.449], [1.372, 9.606, 1.859], [6.838, 2.591, 1.871], [3.214, 9.659, 8.377], [6.801, 0.68, 5.968], [4.007, 0.088, 5.744], [7.868, 1.975, 3.917], [8.657, 4.157, 2.495], [0.737, 3.692, 0.663], [1.483, 0.511, 4.045], [0.615, 7.89, 4.451], [5.692, 10.22, 8.217], [1.874, 4.56, 9.02], [2.311, 7.132, 0.034], [5.068, 4.202, 2.113], [6.026, 1.94, 9.404], [0.051, 9.251, 9.167], [2.945, 1.973, 9.222], [5.134, 1.378, 3.641], [10.022, 1.702, 2.659], [4.61, 1.665, 0.851], [2.856, 4.964, 0.902], [5.97, 8.366, 3.813], [5.292, 3.617, 4.827], [8.968, 9.846, 0.642], [6.471, 5.697, 3.352], [8.723, 1.817, 0.283], [8.288, 7.48, 3.888], [10.013, 5.662, 4.436], [3.694, 9.634, 3.106], [8.94, 9.343, 5.861], [5.069, 7.132, 8.956], [0.106, 7.291, 1.398], [3.173, 2.642, 5.736], [9.744, 4.349, 6.762], [7.154, 4.016, 10.149], [0.758, 5.247, 2.465]], "Ti": [[1.101, 0.857, 2.186], [4.749, 0.358, 2.217], [6.868, 1.159, 7.855], [6.578, 7.153, 8.001], [2.112, 3.866, 2.119], [4.812, 1.776, 5.422], [5.628, 3.216, 0.625], [8.852, 3.744, 0.179], [6.455, 6.995, 4.871], [9.473, 7.687, 5.466], [7.34, 8.712, 2.657], [0.892, 5.751, 0.433], [6.617, 3.736, 3.48], [4.413, 9.246, 6.909], [1.348, 2.723, 9.459], [1.395, 6.04, 4.146], [3.765, 4.63, 5.633], [4.51, 5.882, 2.881], [9.718, 0.399, 9.85], [5.803, 3.738, 8.295], [8.371, 0.462, 5.124]]}}, "run_times": ["melt and quench on the learned potential PET-MAD-S 1.6 (with VASP's single points, to correct its pressure), 6 runs (98 to 101 atoms): 4,469 to 8,261 s each on 4 vCPUs (AMD EPYC, Intel Xeon).", "r²SCAN+rVV10 relaxation in VASP, 6 runs (98 to 101 atoms): 363 to 2,299 s each on 16 vCPUs (AMD EPYC, Intel Xeon).", "r²SCAN response to a field in VASP, 4 runs (98 to 101 atoms): 1,411 to 3,156 s each on 16 vCPUs (AMD EPYC, Intel Xeon).", "r²SCAN+rVV10 force constants in VASP, 4 runs (98 to 101 atoms): 715 to 902 s each on 16 vCPUs (AMD EPYC).", "r²SCAN+rVV10 elastic constants in VASP, 6 runs (98 to 101 atoms): 1,383 to 4,381 s each on 16 vCPUs (AMD EPYC, Intel Xeon).", "HSE06 levels in VASP, 4 runs (98 to 101 atoms): 243 to 471 s each on 16 vCPUs (AMD EPYC, Intel Xeon).", "r²SCAN optical spectrum in VASP, 4 runs (98 to 101 atoms): 750 to 1,093 s each on 16 vCPUs (AMD EPYC)."]}